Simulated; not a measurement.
{"formula": "RbPbPO4", "space_group": "P2_1/m", "property": "band gap", "method": {"name": "HSE06, without phonons or spin–orbit coupling, but for the values that name the coupling", "program": "dft", "known_error": "In our tests on 56 compounds of Tl, Pb or Bi, HSE06 without spin–orbit coupling missed the measured gap by 0.5 eV on average, and was usually too wide."}, "notes": ["HSE06's band edges were sought on its k-mesh, at points where the ground state's bands lie at or near their edges, and where its own levels pointed to a narrower gap. So a place that symmetry doesn't fix is usually taken from those bands, and is only rough.", "The change that spin–orbit coupling makes to the gap is from HSE06 made self-consistent with it.", "In our tests on 16 gaps under 4 eV, HSE06 with the coupling was 0.2 eV narrower than measured on average, and it can be 1 eV narrower in an ionic crystal.", "Coordinates of k are in the reciprocal axes of the conventional cell."], "caution": "The crystal's structure or ground state is in some doubt; see the notes after the results.", "values": {"band_gap_eV": 4.84, "gap_type": "indirect, but nearly direct", "valence_top_at": "near k = (0.5, 0.36, −0.04)", "conduction_bottom_at": "near k = (0.5, 0.36, −0.46)", "least_direct_gap_eV": 4.87, "least_direct_gap_at": "near k = (0.5, 0.36, −0.46)", "band_gap_with_spin_orbit_eV": 4.6, "least_direct_gap_with_spin_orbit_eV": 4.61}, "structure": {"cell": {"a": 6.166, "b": 5.721, "c": 7.797, "beta": 111.84}, "sites": [["Rb", "2e", 0.1927, 0.25, 0.4584], ["Pb", "2e", 0.2898, 0.25, 1.0049], ["P", "2e", 0.7602, 0.25, 0.8023], ["O", "2e", 0.9161, 0.25, 0.0137], ["O", "2e", 0.9202, 0.25, 0.6918], ["O", "4f", 0.3978, 0.5302, 0.2409]], "relaxed_in": "r²SCAN", "starting_structure": "a calculated one from the Alexandria database"}, "ground_state": {"method": "r²SCAN", "program": "dft", "energy_above_hull_meV_per_atom": 19, "band_gap_eV": 4.08, "band_gap_with_spin_orbit_eV": 3.82, "magnetic_order": "none"}, "notes_on_the_results": {"notes": ["The remaining notes are on the crystal's structure and ground state.", "The crystal lies 19 meV per atom above another structure of this formula, one built by analogy with a form of RbBaPO₄, in space group Pnma."]}, "run_times": {"this_property": ["HSE06 single point with band energies, 2 runs (14 atoms): 10 s (20 k-points, bands at 4 k-points) and 12 s (24 k-points, bands at 7 k-points) on 16 vCPUs (AMD EPYC).", "HSE06+SOC single point with band energies (14 atoms, 20 k-points, bands at 4 k-points): 59 s on 16 vCPUs (AMD EPYC).", "Together these used 22 vCPU-minutes."]}}